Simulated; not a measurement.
{"formula": "InAs", "space_group": "F-43m", "property": "the optical frequencies, with the atoms that move in each", "method": {"name": "lattice dynamics at Γ, starting from the crystal as relaxed in r²SCAN+rVV10", "program": "our DFT code", "run_in": "r²SCAN+rVV10", "as_run": ["Our DFT code calculated the vibrations at Γ from displacements in r²SCAN+rVV10, for the relaxed crystal."], "in_general": "The harmonic frequencies at the zone centre of the primitive cell are calculated in the ground state's own method and magnetic order, for a metal or an insulator. They leave out the longitudinal shift, anharmonicity and the rest of the zone, so they can't show that a crystal is stable. Against 15 or more crystals' measurements, r²SCAN's and HSE06's highest frequency was typically 2 or 3% off, more if soft. Our DFT code gives the force constants, or VASP the forces on displaced atoms, from which our own scripts take them. The scripts impose the crystal's symmetry and the acoustic sum rule, and find the modes."}, "notes": ["Our DFT code calculated the vibrations at Γ from displacements in r²SCAN+rVV10, for the relaxed crystal."], "structure": {"cell": {"a": 6.083}, "sites": [["In", "4a", 0, 0, 0], ["As", "4c", 0.25, 0.25, 0.25]], "relaxed_in": "r²SCAN+rVV10", "starting_structure": "a measured one from the Crystallography Open Database"}, "values": {"lowest_optical_vibration_at_Γ_in_cm⁻¹": 214, "highest_vibration_at_Γ_without_the_longitudinal_shift_in_cm⁻¹": 214}, "notes_on_the_results": {"notes": ["Optical vibrations at Γ in cm⁻¹: 214 (×3). Its kinetic energy is 61% As and 39% In. In a polar crystal these are the transverse frequencies.", "Each element's frequency in cm⁻¹, if one of its atoms moved in every primitive cell, all in step, with the other atoms held, as a root mean square over sites and directions: In 134 and As 166. The root mean square of all the frequencies at Γ, with the three acoustic ones as zero, is 151 cm⁻¹."]}, "run_times": {"this_calculation": ["Our DFT code, r²SCAN+rVV10 finite-difference Γ-point phonons with their ground state (2 atoms, 9×9×9 k-mesh): 21 s on 4 vCPUs (Intel Xeon)."]}}